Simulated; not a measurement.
{"formula": "Ca4Mg3In", "space_group": "R-3m", "property": "relaxed structure and formation energy", "method": {"name": "r²SCAN", "program": "dft", "known_error": "On alloys and other crystals with few anions or none in our tests, it missed measured formation enthalpies by 0.05 eV per atom and volumes by 1.5% on average. Its competing phases and elements may have used any of our builds. Put on one zero, their energies agreed within 0.13 meV per atom in nine of ten, but about one magnetic run in fifty ended in another state."}, "notes": ["A learned potential took the relaxation's first steps, and DFT finished it. No distortion of lower symmetry was looked for, except any that an order of spins or orbitals brings, so the crystal may be unstable against one.", "The hull is built from a list of measured and predicted phases of these elements, in the same method. Most of those were relaxed by a learned potential and then loosely by DFT, which in a few left the potential's cell as it was.", "The states at the Fermi level are averaged over about 0.1 eV.", "A label such as Ca1 counts that element's sites, in the structure's order.", "The formation energy is relative to fcc Ca, hcp Mg and tetragonal In.", "Our list of phases has no other structure of this formula, so none was compared."], "values": {"formation_energy_eV_per_atom": -0.224, "energy_above_hull_meV_per_atom": 40, "cohesive_energy_eV_per_atom": 2.21, "band_gap_eV": 0.0, "states_at_fermi_level_per_eV_per_atom": 0.7, "unenhanced_sommerfeld_coefficient_mJ_per_K2_per_mol_of_atoms": 1.65, "density_g_per_cm3": 2.39, "volume_Å3_per_atom": 30.24, "magnetic_order": "none", "dimensions_of_bonding": 3, "is_polar": false, "nearest_neighbours_Å": {"Ca–In": 3.33, "Ca–Mg": 3.34}, "neighbours": {"Ca1": "3 In at 3.37 Å, 5 Mg (1 at 3.42, 3 at 3.45 and 1 at 3.49 Å) and 6 Ca (3 at 3.84 and 3 at 3.92 Å)", "Ca2": "1 In at 3.33 Å, 7 Mg (3 at 3.34, 1 at 3.41 and 3 at 3.42 Å) and 6 Ca (3 at 3.92 and 3 at 4.03 Å)", "Mg1": "8 Ca (6 at 3.42 and 2 at 3.49 Å)", "Mg2": "8 Ca at 3.34 to 3.45 Å", "In": "8 Ca (2 at 3.33 and 6 at 3.37 Å) [cube]"}, "shortest_distances_of_other_pairs_Å": {"Mg–Mg": 3.87, "Mg–In": 3.98}, "lowest_mixture_of_other_formulas": [{"formula": "CaMg2", "space_group": "P6_3/mmc", "share_of_atoms": 0.519, "formation_energy_eV_per_atom": -0.131, "structure_is_from": "the Materials Project"}, {"formula": "Ca8In3", "space_group": "P-1", "share_of_atoms": 0.423, "formation_energy_eV_per_atom": -0.423, "structure_is_from": "the Materials Project"}, {"formula": "Ca2Mg3In", "space_group": "P6_3/mmc", "share_of_atoms": 0.058, "formation_energy_eV_per_atom": -0.287, "structure_is_from": "our own calculations"}], "energy_above_that_mixture_meV_per_atom": 40}, "structure": {"cell": {"a": 5.54, "c": 27.304}, "sites": [["Ca", "6c", 0, 0, 0.1278], ["Ca", "6c", 0, 0, 0.3781], ["Mg", "3a", 0, 0, 0], ["Mg", "6c", 0, 0, 0.2533], ["In", "3b", 0, 0, 0.5]], "relaxed_in": "r²SCAN", "before_relaxation": {"source": "a calculated one from the Alexandria database", "space_group": "R-3m", "cell": {"a": 5.538, "c": 27.299}, "sites": [["Ca", "6c", 0, 0, 0.1272], ["Ca", "6c", 0, 0, 0.3774], ["Mg", "3a", 0, 0, 0], ["Mg", "6c", 0, 0, 0.2522], ["In", "3b", 0, 0, 0.5]]}}, "notes_on_the_results": {"notes": ["The relaxed crystal is itself among the listed phases, one from Alexandria.", "No moments survive from a start with parallel spins."]}, "run_times": {"relaxation_and_ground_state": ["The learned potential PET-MAD, first guess at the structure, which DFT may not use (8 atoms): 14 s on 4 vCPUs (AMD EPYC).", "r²SCAN single point, 4 runs (8 atoms): from 8 s (196 k-points, light settings) to 14 s (392 k-points) on 4 vCPUs (AMD EPYC), summing to 43 s.", "r²SCAN relaxation (8 atoms, 196 k-points, 4 steps): 7 s on 16 vCPUs (AMD EPYC).", "r²SCAN single point with band energies (8 atoms, 196 k-points, bands at 98 k-points): 9 s on 16 vCPUs (AMD EPYC).", "Together these used 8.1 vCPU-minutes."]}}